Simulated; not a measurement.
{"formula": "NbW5Mo6", "space_group": "Immm", "property": "orbital make-up of the electronic states", "method": {"name": "r²SCAN, with Löwdin's projections of the states", "program": "our DFT code", "known_error": "In our tests on 61 crystals, our DFT code and VASP agreed within 0.05 eV on a centre and 1 point on a share nine times in ten, but another choice of orbitals often changes a share by 10 to 60% of itself, and typically moves a centre by 0.1 eV, or by 0.3 for an early metal's d and 0.7 for a metal's p."}, "notes": ["Our DFT code projects the states on free atoms' orbitals, made orthogonal by Löwdin's method, and our own script averages over energy, so counts and shares are approximate.", "A shell's centre is the mean energy of the middle 80% of its filled states, over all its element's atoms, and its marks are the means around their 10% and 90% points. Its count includes its share of the bonds, so a formally empty shell has one too.", "Energies are from the Fermi level, and states are counted down to −17 eV. A shell may have gaps between its marks, so its centre is a mean and needn't be a level. Weight in a distant band can pull a mark far out, and the centre too.", "Densities of states are of both spins, and are converged to about 5%, except beside narrow peaks and in dips. Those at the Fermi level are averaged over about 0.1 eV, so beside a steep edge they take in its tail.", "The rest of the states lies in shells that aren't named, such as most elements' outer s, or in no orbital, as between the atoms. Most metals' empty p shells aren't projected on, so their neighbours' counts and shares take in part of that weight.", "These states are calculated without spin–orbit coupling, which would split W 5d."], "values": {"filled_shells": {"Nb 4d": {"electrons_per_atom": 4.2, "centre_eV": -2.7, "lower_mark_eV": -4.8, "upper_mark_eV": -1.1}, "W 5d": {"electrons_per_atom": 4.8, "centre_eV": -3.0, "lower_mark_eV": -4.9, "upper_mark_eV": -1.2}, "Mo 4d": {"electrons_per_atom": 5.2, "centre_eV": -2.89, "lower_mark_eV": -5.0, "upper_mark_eV": -1.1}}, "states_at_the_fermi_level_per_eV_per_atom": 0.44, "mean_states_per_eV_per_atom_in_ranges_from_the_fermi_level": {"−1.5 to 0 eV": 0.62, "−0.3 to 0 eV": 0.4, "0 to 0.3 eV": 0.48, "0 to 1.5 eV": 0.71}, "shares_at_the_fermi_level_percent": {"Mo 4d": 55, "W 5d": 26, "Nb 4d": 5, "the rest": 13}, "states_at_the_fermi_level_per_eV_per_atom_of_its_element": {"Nb 4d": 0.28, "W 5d": 0.28, "Mo 4d": 0.48}}, "structure": {"cell": {"a": 4.482, "b": 6.335, "c": 13.442}, "sites": [["Nb", "2a", 0, 0, 0], ["W", "2d", 0.5, 0, 0.5], ["W", "4i", 0, 0, 0.3337], ["W", "4j", 0.5, 0, 0.1679], ["Mo", "4h", 0, 0.2481, 0.5], ["Mo", "8l", 0, 0.2509, 0.1677]], "relaxed_in": "r²SCAN", "starting_structure": "a calculated one from the Alexandria database"}, "ground_state": {"method": "r²SCAN", "program": "our DFT code", "energy_above_hull_meV_per_atom": 0, "magnetic_order": "none"}, "notes_on_the_results": {"notes": ["Within 1.5 eV of the Fermi level the density of states, per eV and atom and averaged over about 0.1 eV, is highest (1.38) at the lower end of that range. Within 1.5 eV of the Fermi level it is lowest (0.39) at +0.30 eV."]}, "run_times": {"this_property": ["Our DFT code, r²SCAN single point with density of states (12 atoms, 8×8×8 k-mesh, 16×16×16 k-mesh for the density of states): 65 s on 16 vCPUs (AMD EPYC)."]}}